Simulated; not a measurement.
{"formula": "KErO2", "space_group": "R-3m", "property": "point defect", "of": {"defect": "Cl on O's site"}, "method": {"name": "HSE06 supercell at one k-point, with the atoms held where r²SCAN left them after a search in PBEsol, and corrected for its size", "program": "VASP 6.6.1, with our DFT code for the band gap and the permittivities, and pydefect 0.10.1 for the correction"}, "notes": ["Charges from +1 to −1 were calculated, in a supercell of 64 atoms whose images lie 10.0 Å apart. There, at one mean-value k-point, away from Γ, VASP relaxed nine defect structures with PBEsol, and then, with r²SCAN, the best at each charge that the defect held. A relaxation stops, often at its first step in the second functional, once it is predicted to gain under 4 meV more in the first or 8 meV in the second, and that gain is counted. One that runs out of steps may have up to 50 meV left. The size correction (after Kumagai and Oba) uses a static permittivity of 8.4 to 15.4 by axis.", "Only the nearest neighbours are listed, so longer bonds may be left out.", "The remaining notes are on the crystal's structure and ground state.", "Er is calculated as trivalent, with its 4f electrons held in the core, so their moment and levels are left out. Its PAW file is pslibrary's, regenerated with an added f projector that was set by agreement with VASP.", "The gap in r²SCAN is usually too narrow, but the 4f levels that are left out, above all Pr's and Tb's, can really lie inside a wide gap, and make the real one narrower still."], "caution": "Some of these results are doubtful; see the notes after them.", "values": {"host_band_gap_eV": 5.64, "stable_charges": [1, 0], "transition_levels": [{"charges": "+1/0", "above_valence_band_eV": 5.58, "below_conduction_band_eV": 0.06, "kind": "shallow donor"}]}, "structure": {"cell": {"a": 3.409, "c": 18.545}, "sites": [["K", "3a", 0, 0, 0], ["Er", "3b", 0, 0, 0.5], ["O", "6c", 0, 0, 0.2282]], "relaxed_in": "r²SCAN", "starting_structure": "a calculated one from the Materials Project"}, "ground_state": {"method": "r²SCAN", "program": "our DFT code", "energy_above_hull_meV_per_atom": 0, "magnetic_order_without_4f_moments": "none"}, "notes_on_the_results": {"notes": ["VASP then ran HSE06 on two of the defect's structures and on the perfect cell, with the atoms held. Those are the states that were stable in r²SCAN or might become so, and the hybrid hasn't tested any other charge. The valence-band top is the perfect cell's highest level, moved by r²SCAN's step from its k-point to the true top, and the gap of 5.6 eV is HSE06's by our DFT code. The 4f electrons of Er are held in the core, so any band edge, level or trapping that they would bring is left out.", "As the Fermi level rises through the gap, the defect's charge goes from +1 to 0. (+1/0) is shallow: no deeper state of its electron was found, and a hydrogen-like model with a calculated band mass of 0.65 free-electron masses binds it by roughly 0.056 eV. No negative state was found to be stable in the gap.", "Counting from the valence-band top, the study from r²SCAN's energies, in the same gap, has (+1/0) shallow, about 0.056 eV from the conduction-band bottom by a hydrogen-like model.", "At a charge of +1, it has 3 Er at 2.68 Å and 3 K at 2.77 Å, where O had 3 Er at 2.27 Å and 3 K at 2.77 Å, and lies 0.4 Å off the site.", "In HSE06 some of the charge is in a band at a charge of 0, so that state is left out.", "At a charge of −1 the extra electrons spread widely from each of the search's usual starting structures that settled in PBEsol, whose conduction band lies too low. So three distorted starting structures were relaxed again at a k-point where that band lies 0.73 eV higher. None gave a settled structure with those electrons localised in the gap. A DX centre isn't ruled out.", "These further numbers aren't settled. A state at a charge of 0 isn't counted, since some of the charge is in a band. If it is counted, then by HSE06's own states, at +1 and 0, (+1/0) lies 0.00 eV below the conduction-band bottom. The energy of so spread an electron depends on the cell. At its one k-point, the perfect crystal's lowest empty level lies 0.39 eV above the conduction-band bottom, and the electron gains up to 0.13 eV by exchange with itself.", "A shallow level's depth isn't the hybrid's own, since the model takes its mass and permittivity from the study in r²SCAN. HSE06 often makes so wide a gap too narrow, by a few tenths of an eV or, in the widest, by over 2 eV, so levels may lie further from one edge or both than is given, and one just inside the true gap may be missed.", "The remaining notes are on the crystal's structure and ground state.", "Learned potentials relaxed some other structures of this formula and put them higher, and DFT didn't calculate them, so one may still be lower."], "on_the_method": {"known_error": "Twenty donors' levels were 0.13 eV from measured ones on average, but the eight deeper than 0.1 eV were 0.3 off and the worst 1.2."}}, "run_times": {"this_property": ["Our DFT code, r²SCAN single point (4 atoms, 196 k-points): 5 s on 4 vCPUs (AMD EPYC).", "Our DFT code, HSE06 single point with band energies (4 atoms, 100 k-points, bands at 1 k-point): 14 s on 16 vCPUs (AMD EPYC).", "Our DFT code, r²SCAN single point with band energies (4 atoms, 432 k-points, bands at 4 k-points): 6 s on 4 vCPUs (AMD EPYC).", "Our DFT code, r²SCAN DFPT Γ-point phonons, permittivity and Born charges with their ground state (4 atoms, 196 k-points, 256-point k-mesh for the field's response in a reduced basis, 480-point k-mesh for the sum of the electric susceptibility): 1.8 min on 4 vCPUs (AMD EPYC).", "pydefect, finite-size charge corrections, 10 runs: 2 s each on 4 vCPUs (AMD EPYC), summing to 20 s.", "Its runs, timed or not, include those on the perfect crystal, and the semilocal search for the defect's structures."]}}